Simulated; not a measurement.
{"formula": "Zr2PtAu", "space_group": "P2_1/m", "property": "optical response and colour of a metal", "method": {"name": "r²SCAN", "program": "dft", "known_error": "In our tests on 21 metals, its reflectance near 633 nm missed the measured one by 4 percentage points in the median, but by 19 to 28 in copper, TiN and AuAl₂, and in an earlier test by 38 in VN."}, "notes": ["The spectrum is that of independent particles, without local fields or spin–orbit coupling. The free electrons' damping isn't calculated, but taken as 0.1 eV. The transitions between bands are smeared by 0.1 eV, and their lifetimes, which would smooth peaks and dips, are left out.", "A reflectance is a flat surface's at normal incidence, and the colour is that of its mirror reflection in daylight. They and ε are means over polarisations. The film is free-standing and has that mean ε, and the sunlight is AM1.5G. The sphere is far smaller than the wavelength, and a value for a range is a mean over photon energy.", "r²SCAN puts the filled d bands of Au too high, so any transitions from them begin too low, in a true metal by some tenths of an eV.", "The lowest plasmon is taken as the first energy at which ε₁ rises through zero with an ε₂ under 2, or under 5 if that zero is sharp. The strongest peak of energy loss can lie far higher. Over 8 eV ε₁ often grazes zero, so the plasmon can be many eV wide, and another zero could have counted. Its energy hasn't been tested against measurement."], "structure": {"cell": {"a": 5.544, "b": 4.313, "c": 7.032, "beta": 109.4}, "sites": [["Zr", "2e", 0.2094, 0.25, 0.4341], ["Zr", "2e", 0.226, 0.25, 0.9226], ["Pt", "2e", 0.6773, 0.25, 0.296], ["Au", "2e", 0.6849, 0.25, 0.7923]], "relaxed_in": "r²SCAN", "starting_structure": "a guess, made by putting other elements into another crystal's structure, and relaxing or resizing it with learned potentials"}, "values": {"unscreened_plasma_energy_of_free_electrons_eV": 3.76, "least_unscreened_plasma_energy_over_polarisations_eV": 2.71, "polarisation_of_plasmon_and_onset": "in the direction in which the crystal conducts best", "lowest_plasmon_eV": 13.83, "interband_onset_eV": null, "reflectance_percent": {"450 nm": 43, "550 nm": 51, "633 nm": 54, "650 nm": 54}, "permittivity_at_633_nm": {"ε1": -0.65, "ε2": 18}, "interband_ε2": {"0.5 eV": 42, "0.75 eV": 36, "1 eV": 34, "1.25 eV": 30, "1.5 eV": 25, "2 eV": 18, "3 eV": 10, "5 eV": 9.2}, "plasmonic_quality_−ε1/ε2_at_633_nm": 0.04, "colour_CIELAB": {"L*": 77, "a*": 0, "b*": 8, "C*": 8}, "sunlight_absorbed_by_an_opaque_piece_percent": 45, "daylight_through_a_10_nm_film_percent": 28, "width_of_hyperbolic_range_eV": 0.0, "absorption_of_a_small_sphere_in_water_um2_per_um3": {"400 to 700 nm": 17, "700 to 1350 nm": 5.3}, "mean_interband_ε2_from_800_to_2500_nm": 33}, "ground_state": {"method": "r²SCAN", "program": "dft", "energy_above_hull_meV_per_atom": 13, "magnetic_order": "none"}, "notes_on_the_results": {"notes": ["The free electrons' plasma energy is 3.76 eV (4.6 at 3° from c, 3.8 along b and 2.7 nearly perpendicular to the bc plane). The plasmon is given for light polarised in the direction in which the crystal conducts best. That polarisation's ε₁ first rises through zero at 2.45 eV, but with an ε₂ of 13 that is too damped to count as a plasmon. The lowest zero that is sharp, or has little loss, is the plasmon at 13.83 eV.", "Up to 8 eV, the mean ε₂ of the transitions between bands has local peaks of 14 at 4.3 eV and 8.6 at 7.5 eV. For light polarised in the direction in which the crystal conducts best, the ε₂ of the transitions between bands is already over 1 at 0.3 eV, the lowest energy that is looked at, so no onset is given. A clear window, in which it stays under 1 just above the plasmon, is looked for only where the plasmon lies under 5 eV.", "At 633 nm, by axis, ε is −5.5 + 18i at 6° from c, −0.92 + 18i nearly perpendicular to the bc plane and 4.5 + 19i along b. Depending on the polarisation, the reflectance runs from 50 to 58%, a contrast of 9 points by the unrounded values.", "The absorption of a small sphere of it in water has no strong, clear peak between 0.5 and 5 eV, but rises to 56 μm² per μm³ by 5 eV. The sphere's plasmon needs ε₁ near −3.5 and a small ε₂.", "From 0.42 eV to 2.59 eV, ε₁ is negative for one polarisation and positive for another, and that is the widest of several such stretches. But to count as hyperbolic it has to be larger in size than ε₂ in both, and no such range is 0.05 eV wide. Within that stretch it comes nearest at 0.76 eV, where ε is −17 + 34i at 3° from c and 12 + 43i nearly perpendicular to the bc plane."]}, "run_times": {"this_property": ["r²SCAN single point with independent-particle optics (8 atoms, 360 k-points, 138 bands, k·p interpolation between the k-points): 3.1 min on 4 vCPUs (AMD EPYC)."]}}